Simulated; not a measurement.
{"formula": "Cu2MgSiS4", "space_group": "Pmn2_1", "property": "point defect", "of": {"defect": "Si on Mg's site"}, "method": {"name": "r²SCAN supercell at one k-point, searched from several starting structures in PBEsol, corrected for its size, and set against HSE06's band edges", "program": "VASP 6.6.1, with our DFT code for the band edges and the permittivity, and pydefect 0.10.1 for the correction", "known_error": "This sort of defect wasn't checked systematically, but donors' levels deeper than 0.1 eV were 0.4 eV from measured ones on average, and anion vacancies' 0.6 eV; formation energies were 0.5 eV off for Schottky and Frenkel pairs, nearly all in halides, and a like calculation of neutral oxygen vacancies was 0.8 eV off."}, "notes": ["Charges from +2 to −2 were calculated, in a supercell of 64 atoms whose images lie 11.7 Å apart. There, at one mean-value k-point, away from Γ, VASP relaxed 18 defect structures with PBEsol, and then, with r²SCAN, the best at each charge that the defect held. A relaxation stops, often at its first step in the second functional, once it is predicted to gain under 4 meV more in the first or 8 meV in the second, and that gain is counted. One that runs out of steps may have up to 50 meV left. The size correction (after Kumagai and Oba) uses a static permittivity of 7.8 to 8.3 by axis.", "The remaining notes are on the crystal's structure and ground state.", "r²SCAN puts Cu's and Ag's filled d levels too high, so such a compound's gap is typically 0.6 to 1.1 eV too narrow, and can close."], "caution": "Some of these results are doubtful; see the notes after them.", "structure": {"cell": {"a": 7.543, "b": 6.406, "c": 6.17}, "sites": [["Cu", "4b", 0.2479, 0.1766, 0], ["Mg", "2a", 0, 0.3439, 0.4897], ["Si", "2a", 0, 0.678, 0.9919], ["S", "2a", 0, 0.3587, 0.889], ["S", "2a", 0, 0.6953, 0.3389], ["S", "4b", 0.2284, 0.8379, 0.8691]], "relaxed_in": "r²SCAN", "starting_structure": "a measured one from the Crystallography Open Database"}, "values": {"host_band_gap_eV": 3.06, "stable_charges": [2, 1, 0, -2], "further_charges_may_be_stable": true, "transition_levels": [{"charges": "+2/+1", "above_valence_band_eV": 0.94, "below_conduction_band_eV": 2.12}, {"charges": "+1/0", "above_valence_band_eV": 1.07, "below_conduction_band_eV": 1.99}, {"charges": "0/-2", "above_valence_band_eV": 2.55, "below_conduction_band_eV": 0.52}], "formation_energy_with_fermi_level_at_valence_band_top_eV": {"+2": 0.55, "+1": 1.49, "0": 2.56, "-1": 5.11, "-2": 7.65}, "formation_energy_with_fermi_level_in_mid_gap_eV": 2.56, "growth_for_these_energies": {"favours_the_defect": "most", "chemical_potentials_from_elements_at_0_K_eV": {"Si": -0.8, "Mg": -2.5}, "in_equilibrium_with": ["elemental Cu", "solid Mg₂SiS₄ from the Materials Project", "solid Cu₅Si₂S₇ (structure by analogy)"]}, "opposite_growth": {"chemical_potentials_from_elements_at_0_K_eV": {"Si": -0.88, "Mg": -2.5}, "in_equilibrium_with": ["solid Cu₃SiS₄ from Alexandria", "solid MgS from the Materials Project"], "adds_to_formation_energy_eV": 0.08}, "unpaired_electrons": {"+2": 0, "+1": 1, "0": 0, "-2": 0}, "capture_of_a_carrier": {"charge_before": 1, "captures": "electron", "zero_phonon_line_eV": 1.99, "relaxation_energy_eV": 0.56, "mean_phonon_energy_meV": 35, "huang_rhys_factor": 16.0, "classical_barrier_to_nonradiative_capture_eV": 0.9, "emission_peak_if_radiative_eV": 1.43, "emission_width_at_300_K_eV": 0.43}}, "ground_state": {"method": "r²SCAN", "program": "our DFT code", "energy_above_hull_meV_per_atom": 2, "magnetic_order": "none"}, "notes_on_the_results": {"notes": ["Aligned by the mean electrostatic potential, HSE06's valence-band top lies 0.77 eV below r²SCAN's, and its conduction-band bottom 0.07 eV above r²SCAN's, whose gap is 2.22 eV with the supercell's settings. Unless it is said below, a deep level stays put while those edges move, so its depth changes by that edge's shift.", "The level (0/−2) takes more than one electron at once, but there the charge −1 lies 0.00 eV higher, so near that a negative U isn't shown.", "At a charge of +2, it has 4 S at 2.19 to 2.24 Å, where Mg had 4 S at 2.44 to 2.47 Å. At a charge of +1, with one unpaired electron and 64% of the atoms' spin on one Si and two S, it has 4 S at 2.28 to 2.38 Å, where Mg had 4 S at 2.44 to 2.47 Å. At a charge of 0, it has 4 S at 2.42 to 2.52 Å, where Mg had 4 S at 2.44 to 2.47 Å, and lies 0.3 Å off the site. At a charge of −2, it has 2 Cu at 2.48 Å and 3 S at 2.54 Å, where Mg had 4 S at 2.44 to 2.47 Å (of which 1 S is now 3.56 Å away), and lies 1.0 Å off the site, and 2 Cu atoms have moved 0.7 Å towards the defect's site.", "These energies put the crystal 2 meV per atom above its competing phases of other formulas, which is within the functional's error, so it is taken as level with them, which narrows the chemical potentials' range or fixes them.", "At a charge of +1 the defect can capture an electron from the conduction-band bottom, which frees 1.99 eV. The atoms then move, by 2.8 amu^½ Å in mass-weighted distance, and give 0.56 eV to phonons, so the emission peaks at 1.43 eV. Of that relaxation, 0.07 eV is the correction for the cell's size, mostly for the ions' polarisation beyond it. The motion and its forces are only those within the cell. By the forces that set off that motion, the phonons' mean energy is 35 meV, and so the Huang–Rhys factor is 16. That makes the band 0.33 eV wide at half its height in the cold, and 0.43 eV at 300 K. The two states' parabolas cross 0.90 eV up, which is the classical barrier to capture without light. Any error in HSE06's gap passes into these energies. Stiff modes rule the phonons' mean energy, so the Huang–Rhys factor is a lower bound. In our tests in GaN, this method's emission peaks were 0.15 to 0.9 eV too low.", "The charge +1 is stable by only 0.07 eV, which is within this method's error, so it may not be stable at all. Only the nearest neighbours are listed, so longer bonds may be left out. HSE06 often makes so wide a gap too narrow, by a few tenths of an eV or, in the widest, by over 2 eV, so levels may lie further from one edge or both than is given, and one just inside the true gap may be missed. The edges' error also passes into the formation energies of charged states, and of those with a shallow or localised carrier."]}, "run_times": {"this_property": ["Our DFT code, r²SCAN single point (16 atoms, 36 k-points): 9 s on 4 vCPUs (AMD EPYC).", "Our DFT code, HSE06 single point with band energies (16 atoms, 36 k-points, bands at 3 k-points): 84 s on 16 vCPUs (AMD EPYC).", "Our DFT code, r²SCAN single point with band energies (16 atoms, 64 k-points, bands at 4 k-points): 11 s on 4 vCPUs (AMD EPYC).", "Our DFT code, r²SCAN DFPT Γ-point phonons, permittivity and Born charges with their ground state (16 atoms, 54 k-points, further k-points of its own for the field's response): 63 s on 16 vCPUs (AMD EPYC).", "pydefect, finite-size charge corrections, 18 runs: 2 to 3 s each on 4 vCPUs (AMD EPYC), summing to 43 s.", "Its runs, timed or not, include those on the perfect crystal, and any on an element, but not those behind its hull of competing phases."]}}